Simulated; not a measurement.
{"formula": "NiSbP", "space_group": "P2_1/c", "property": "orbital make-up of the electronic states", "method": {"name": "r²SCAN, with Löwdin's projections of the states", "program": "our DFT code", "known_error": "In our tests on 61 crystals, our DFT code and VASP agreed within 0.05 eV on a centre and 1 point on a share nine times in ten, but another choice of orbitals often changes a share by 10 to 60% of itself, and typically moves a centre by 0.1 eV, or by 0.3 for an early metal's d and 0.7 for a metal's p."}, "notes": ["Our DFT code projects the states on free atoms' orbitals, made orthogonal by Löwdin's method, and our own script averages over energy, so counts and shares are approximate.", "A shell's centre is the mean energy of the middle 80% of its filled states, over all its element's atoms, and its marks are the means around their 10% and 90% points. Its count includes its share of the bonds, so a formally empty shell has one too.", "Energies are from the Fermi level, and states are counted down to −12 eV, or −17 for Sb 5s, Sb 5p and P 3p. A shell may have gaps between its marks, so its centre is a mean and needn't be a level. Weight in a distant band can pull a mark far out, and the centre too.", "Densities of states are of both spins, and are converged to about 5%, except beside narrow peaks and in dips. Those at the Fermi level are averaged over about 0.1 eV, so beside a steep edge they take in its tail.", "The rest of the states lies in shells that aren't named, such as most elements' outer s, or in no orbital, as between the atoms. Most metals' empty p shells aren't projected on, so their neighbours' counts and shares take in part of that weight.", "These states are calculated without spin–orbit coupling, which would split Sb 5p."], "values": {"filled_shells": {"Ni 3d": {"electrons_per_atom": 8.8, "centre_eV": -2.94, "lower_mark_eV": -4.5, "upper_mark_eV": -1.8}, "Sb 5s": {"electrons_per_atom": 1.7, "centre_eV": -9.61, "lower_mark_eV": -12.6, "upper_mark_eV": -4.2}, "Sb 5p": {"electrons_per_atom": 3.2, "centre_eV": -3.86, "lower_mark_eV": -8.8, "upper_mark_eV": -1.1}, "P 3p": {"electrons_per_atom": 3.6, "centre_eV": -3.95, "lower_mark_eV": -7.5, "upper_mark_eV": -1.2}}, "states_at_the_fermi_level_per_eV_per_atom": 0.37, "mean_states_per_eV_per_atom_in_ranges_from_the_fermi_level": {"−1.5 to 0 eV": 0.37, "−0.3 to 0 eV": 0.29, "0 to 0.3 eV": 0.38, "0 to 1.5 eV": 0.43}, "shares_at_the_fermi_level_percent": {"Ni 3d": 35, "P 3p": 26, "Sb 5p": 24, "Sb 5s": 5, "the rest": 10}, "states_at_the_fermi_level_per_eV_per_atom_of_its_element": {"Ni 3d": 0.39, "Sb 5s": 0.061, "Sb 5p": 0.26, "P 3p": 0.29}}, "structure": {"cell": {"a": 6.036, "b": 5.889, "c": 6.056, "beta": 105.58}, "sites": [["Ni", "4e", 0.2212, 0.0203, 0.2374], ["Sb", "4e", 0.3448, 0.6253, 0.1517], ["P", "4e", 0.1373, 0.1383, 0.8649]], "relaxed_in": "r²SCAN", "starting_structure": "a calculated one from the Alexandria database"}, "ground_state": {"method": "r²SCAN", "program": "our DFT code", "energy_above_hull_meV_per_atom": 71, "magnetic_order": "none"}, "notes_on_the_results": {"notes": ["Within 1.5 eV of the Fermi level the density of states, per eV and atom and averaged over about 0.1 eV, is highest (0.66) at the lower end of that range. Within 1.5 eV of the Fermi level it is lowest (0.23) at −0.40 eV."]}, "run_times": {"this_property": ["Our DFT code, r²SCAN single point with density of states (12 atoms, 6×6×6 k-mesh, 1,452-point k-mesh for the density of states): 67 s on 16 vCPUs (Intel Xeon)."]}}